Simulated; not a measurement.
{"formula": "Y5PdAl4", "space_group": "P4/mmm", "property": "plasma frequency and Fermi velocity", "method": {"name": "r²SCAN", "program": "The DFT code and BoltzTraP2 26.3.1", "known_error": "In our tests on 28 metals, its plasma frequencies missed the measured ones by 13% in the median and were mostly too high, most of all in the magnets Fe and FeSn, at 1.7 and 2.6 times the measured."}, "notes": ["BoltzTraP2 interpolated the bands from 588 irreducible k-points. The sums over the Fermi surface are at 300 K, without spin–orbit coupling. The plasma frequency is Drude's, unscreened. All electrons are taken to have one mean free path λ, which isn't calculated. Correlations that make electrons heavier are left out."], "values": {"plasma_frequency_eV": 3.17, "rms_fermi_velocity_1e5_m_per_s": 5.2, "resistivity_times_mean_free_path_1e-16_ohm_m2": 26.6, "lowest_plasma_frequency_eV": 2.22, "highest_plasma_frequency_eV": 3.55, "resistivity_times_mean_free_path_along_best_axis_1e-16_ohm_m2": 21.5, "resistivity_times_mean_free_path_along_worst_axis_1e-16_ohm_m2": 51.1}, "structure": {"cell": {"a": 3.578, "c": 17.968}, "sites": [["Y", "1a", 0, 0, 0], ["Y", "2g", 0, 0, 0.2025], ["Y", "2g", 0, 0, 0.4059], ["Pd", "1d", 0.5, 0.5, 0.5], ["Al", "2h", 0.5, 0.5, 0.101], ["Al", "2h", 0.5, 0.5, 0.3035]], "relaxed_in": "r²SCAN", "starting_structure": "a calculated one from the Alexandria database"}, "ground_state": {"method": "r²SCAN", "program": "dft", "energy_above_hull_meV_per_atom": 41, "magnetic_order": "none"}, "notes_on_the_results": {"notes": ["The plasma frequency is 3.55 eV in the ab plane and 2.22 along c, with a root mean square of 3.17. On their own k-mesh, these sums have 0.33 states per eV and atom at the Fermi level.", "The resistivity times λ is 21.5 × 10⁻¹⁶ Ω m² in the ab plane and 51.1 along c, with a harmonic mean of 26.6."]}, "run_times": {"this_property": ["r²SCAN single point with band energies (10 atoms, 256 k-points, bands at 45 k-points): 14 s on 4 vCPUs (AMD EPYC).", "r²SCAN single point with band energies, 6 runs (10 atoms, 256 k-points): from 9 s (bands at 108 k-points) to 14 s (bands at 320 k-points) on 16 vCPUs (AMD EPYC), summing to 69 s.", "BoltzTraP2, band interpolation and Boltzmann transport, 4 runs (10 atoms): from 3 s (8 bands, 45 irreducible k-points) to 6 s (9 bands, 588 irreducible k-points) on 4 vCPUs (AMD EPYC), summing to 16 s.", "Together these used 20 vCPU-minutes."]}}